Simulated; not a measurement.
{"formula": "C2H4LiN5O6", "space_group": "C2/c", "property": "refractive index and optical absorption", "method": {"name": "r²SCAN+rVV10 by independent particles, moved to HSE06's gap, without excitons, local fields, phonons or spin–orbit coupling", "program": "dft", "known_error": "In our tests on 54 crystals with direct gaps over 1.2 eV, it missed the refractive index measured below the gap by 3% on average, while Abbe numbers were about a quarter too high, and absorption near the edge was often only half the measured."}, "notes": ["Local fields would lower the index and the absorption most for light polarised perpendicular to its chains.", "The remaining notes are on the crystal's structure and ground state.", "The gap in r²SCAN+rVV10 is typically 20 to 30% too narrow, by our tests."], "structure": {"cell": {"a": 15.134, "b": 8.281, "c": 6.155, "beta": 113.89}, "sites": [["Li", "4e", 0, 0.0623, 0.25], ["C", "8f", 0.0694, 0.4265, 0.2676], ["O", "8f", 0.0834, 0.0906, 0.6612], ["O", "8f", 0.1748, 0.2303, 0.2706], ["O", "8f", 0.2216, 0.4811, 0.3025], ["N", "4e", 0, 0.3223, 0.25], ["N", "8f", 0.046, 0.4174, 0.7617], ["N", "8f", 0.1623, 0.3748, 0.2824], ["H", "8f", 0.0836, 0.2037, 0.7076], ["H", "8f", 0.1504, 0.0649, 0.6952]], "relaxed_in": "r²SCAN+rVV10", "starting_structure": "a calculated one from the Materials Cloud three-dimensional crystals database, as copied in the data set Massive Atomic Diversity"}, "values": {"refractive_index_at_long_wavelengths": 1.75, "electronic_permittivity": 3.06, "refractive_index_at_589_nm": 1.81, "refractive_index_at_589_nm_by_polarisation": {"nearly perpendicular to the ab plane": 1.46, "along b": 1.94, "at 5° from a": 1.97}, "birefringence_at_long_wavelengths": 0.438, "birefringence_at_589_nm": 0.507, "abbe_number": 17, "onset_of_direct_absorption_at_1_per_μm_eV": 4.14, "onset_above_band_gap_eV": 0.05, "onset_of_direct_absorption_at_10_per_μm_eV": 4.16, "direct_absorption_at_589_nm_per_μm": 0, "efficiency_of_an_ideal_solar_cell_0.5_μm_thick_by_direct_absorption_percent": 0.0}, "ground_state": {"method": "r²SCAN+rVV10", "program": "dft", "energy_above_hull_meV_per_atom": 488, "magnetic_order": "none"}, "notes_on_the_results": {"notes": ["Every transition is moved up by 0.94 eV, which makes the least direct gap 4.14 eV, as in HSE06. The band gap in HSE06 is 4.08 eV, and without phonons nothing is absorbed between the two.", "The transition across r²SCAN+rVV10's least direct gap, at Γ, is forbidden or nearly so: its Kane energy 2|p|²/m is under 0.01 eV. The first transition at that point whose mean Kane energy is 1 eV or more lies 0.19 eV higher. But absorption is strong just above that gap, so the transition across the least direct gap doesn't describe the edge.", "Some polarisation reaches 1 per μm at 4.14 eV, and at 4.24 eV all of them do, a spread of 0.10 eV. The first polarisation lies along a and the last perpendicular to the ab plane, 90° apart.", "Up to 11 eV, the mean ε₂, smoothed by 0.1 eV, has 5 peaks, of which the lowest in energy and the most prominent are 3.6 at 4.3 eV, 2.9 at 5.8 eV, 1.7 at 9.2 eV and 1.4 at 10.4 eV.", "The onsets share the error of HSE06's gap. In our tests on crystals other than halides to which it gave 4 to 6 eV, HSE06 missed 14 measured band gaps by 0.4 eV on average, nearly always too narrow, and 28 edges of absorption by as much, either way."]}, "run_times": {"this_property": ["HSE06 single point with band energies (36 atoms, 16 k-points, bands at 5 k-points): 22 s on 16 vCPUs (Intel Xeon).", "r²SCAN+rVV10 single point with independent-particle optics (36 atoms, 48 k-points, 163 bands, k·p interpolation between the k-points): 48 s on 16 vCPUs (Intel Xeon).", "r²SCAN+rVV10 single point with independent-particle optics (36 atoms, 48 k-points, 1 k-point for the optics, 51 empty bands): 31 s on 16 vCPUs (Intel Xeon).", "Together these used 27 vCPU-minutes."]}}